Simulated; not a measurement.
{"formula": "BaBi5", "space_group": "Cmmm", "property": "plasma frequency and Fermi velocity", "method": {"name": "r²SCAN+rVV10", "program": "The DFT code and BoltzTraP2 26.3.1", "known_error": "In our tests on 28 metals, its plasma frequencies missed the measured ones by 13% in the median and were mostly too high, most of all in the magnets Fe and FeSn, at 1.7 and 2.6 times the measured."}, "notes": ["BoltzTraP2 interpolated the bands from 8572 irreducible k-points. The sums over the Fermi surface are at 300 K, without spin–orbit coupling. The plasma frequency is Drude's, unscreened. All electrons are taken to have one mean free path λ, which isn't calculated. Correlations that make electrons heavier are left out."], "structure": {"cell": {"a": 5.601, "b": 16.189, "c": 4.446}, "sites": [["Ba", "2a", 0, 0, 0], ["Bi", "2c", 0.5, 0, 0.5], ["Bi", "4i", 0, 0.3486, 0], ["Bi", "4j", 0, 0.1985, 0.5]], "relaxed_in": "r²SCAN+rVV10", "starting_structure": "a calculated one from the Alexandria database"}, "values": {"plasma_frequency_eV": 4.88, "rms_fermi_velocity_1e5_m_per_s": 7.66, "resistivity_times_mean_free_path_1e-16_ohm_m2": 17.0, "lowest_plasma_frequency_eV": 4.11, "highest_plasma_frequency_eV": 5.47, "resistivity_times_mean_free_path_along_best_axis_1e-16_ohm_m2": 14.0, "resistivity_times_mean_free_path_along_worst_axis_1e-16_ohm_m2": 22.4}, "ground_state": {"method": "r²SCAN+rVV10", "program": "dft", "energy_above_hull_meV_per_atom": 104, "magnetic_order": "none"}, "notes_on_the_results": {"notes": ["The plasma frequency is 5.47 eV along c, 4.97 along a and 4.11 along b, with a root mean square of 4.88. On their own k-mesh, these sums have 0.52 states per eV and atom at the Fermi level.", "The resistivity times λ is 14.0 × 10⁻¹⁶ Ω m² along c, 16.5 along a and 22.4 along b, with a harmonic mean of 17.0.", "The remaining notes are on the crystal's structure and ground state.", "Another structure of this formula, one from Alexandria in space group Immm, lies 46 meV per atom below the crystal."]}, "run_times": {"this_property": ["r²SCAN+rVV10 single point with band energies (6 atoms, 224 k-points, bands at 79 k-points): 27 s on 4 vCPUs (Intel Xeon).", "r²SCAN+rVV10 single point with band energies, 13 runs (6 atoms, 224 k-points): from 7 s (bands at 456 k-points) to 1.7 min (bands at 2,858 k-points) on 16 vCPUs, summing to 8.2 min.", "BoltzTraP2, band interpolation and Boltzmann transport, 5 runs (6 atoms): from 6 s (5 bands, 79 irreducible k-points) to 55 s (6 bands, 3,135 irreducible k-points) on 4 vCPUs (Intel Xeon), summing to 97 s.", "BoltzTraP2, band interpolation and Boltzmann transport (6 atoms, 6 bands, 8,572 irreducible k-points): 4.6 min on 32 vCPUs (AMD EPYC).", "Together these used 4.8 vCPU-hours."]}}